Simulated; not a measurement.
{"formula": "Ni3RhPt3", "space_group": "R-3", "property": "magnetic ground state among collinear orders", "method": {"name": "r²SCAN", "program": "dft", "known_error": "On metals of V to Ni other than oxides and halides in our tests, it told rightly whether a magnet has a net moment or is an antiferromagnet in 82 of 96, made strong magnets' net moments 14% too large on average, and gave moments to 13 of 22 that have no magnetic order. Its competing phases and elements may have used any of our builds. Put on one zero, their energies agreed within 0.13 meV per atom in nine of ten, but about one magnetic run in fifty ended in another state."}, "notes": ["The moments are spins alone, and a site's is that within a sphere whose radius is about 0.4 of its atom's shortest bond.", "The values with spin–orbit coupling rest on a further run, with no atom moved and the spins started along c. All the others leave it out.", "Moments that are too large can reverse the polarisation's sign, as they do in iron.", "In our tests r²SCAN made most magnetic metals' net moments too large, a few by over half. A weak moment can be several times too large, and even a large one may not be real.", "The magnetic orders were compared without spin–orbit coupling, which is strong on Rh, and can change which is lowest."], "caution": "Some of these results are doubtful; see the notes after them.", "values": {"magnetic_order": "ferromagnetic", "kind_of_order_is_decided_in_this_method": true, "net_moment_μB_per_formula_unit": 4.89, "magnetisation_T": 0.61, "site_moments_μB": {"Ni": 1.0, "Rh": 0.97, "Pt": 0.4}, "spin_polarisation_at_fermi_level_percent": -52, "with_spin_orbit": {"sizes_of_spin_moments_μB": {"Ni": 0.96, "Rh": 0.89, "Pt": 0.35}, "net_spin_moment_μB_per_formula_unit": 4.54}, "without_it_on_the_same_k_points": {"sizes_of_spin_moments_μB": {"Ni": 0.99, "Rh": 0.95, "Pt": 0.39}, "net_spin_moment_μB_per_formula_unit": 4.79}, "list_of_orders": [{"order": "parallel spins", "energy_meV_per_magnetic_atom": 0}, {"order": "spins opposed in none of the Ni–Ni pairs at 2.60 Å and all at 2.73 Å (0.1 μB on Rh and 0.1 μB on Pt)", "energy_meV_per_magnetic_atom": 63}, {"order": "spins opposed in all of the Ni–Ni pairs at 2.60 Å and none at 2.73 Å (0.5 μB on Rh and 0.1 μB on Pt)", "energy_meV_per_magnetic_atom": 68}]}, "structure": {"cell": {"a": 7.04, "c": 13.022}, "sites": [["Ni", "18f", 0.0445, 0.2306, 0.4182], ["Rh", "6c", 0, 0, 0.2562], ["Pt", "18f", 0.0386, 0.2459, 0.916]], "relaxed_in": "r²SCAN", "starting_structure": "a calculated one from the Alexandria database"}, "ground_state": {"method": "r²SCAN", "program": "dft", "energy_above_hull_meV_per_atom": 53}, "notes_on_the_results": {"notes": ["By their coarse meshes of k-points, the list's energies can be several meV off.", "The polarisation is averaged over about 0.1 eV, and is negative since it favours the minority spin.", "This is the lowest state found from 18 collinear starts. The list's distances and energies, per Ni or Rh atom, are from rougher runs with fewer k-points, on the structure relaxed from parallel spins. With the two compared states relaxed and with the full k-points, the best other state lies 59 meV per Ni or Rh atom higher. The list leaves out further states, from +73 up."]}}